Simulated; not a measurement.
{"formula": "C10H10Cl2N2Si", "space_group": "P-1", "property": "effective masses", "method": {"name": "r²SCAN+rVV10 without spin–orbit coupling or phonons, as the bare bands' conductivity masses, averaged over each edge's carriers at 300 K", "program": "The DFT code and BoltzTraP2 26.3.1"}, "notes": ["A carrier's mass is the harmonic mean over directions.", "The distance to the next band is the least at one k-point, among the states within 0.1 eV of the edge.", "A density-of-states mass gives the effective density of states at 300 K, and can lie under the conductivity mass where a band isn't parabolic.", "Coordinates of k are in the reciprocal axes of the conventional cell.", "The remaining notes are on the crystal's structure and ground state.", "In a crystal of molecules, the gap in r²SCAN+rVV10 was typically 35 to 45% narrower than by G₀W₀ in our tests."], "caution": "Some of these results are doubtful; see the notes after them.", "values": {"electron_mass_mₑ": 3.7, "electron_masses_by_direction_mₑ": {"at 3° from the normal to the ab plane": 1.8, "at 2° from [110]": 5.2, "at 4° from [1−10]": 13}, "electron_density_of_states_mass_mₑ": 4.2, "effective_density_of_conduction_states_at_300_K_per_cm3": 2.2e+20, "conduction_bottom_at": "zone-boundary point k = (0, 0.5, 0)", "distance_to_the_next_conduction_band_eV": 0.19, "hole_mass_mₑ": 13, "hole_masses_by_direction_mₑ": {"at 14° from [111]": 8.4, "at 27° from [11−1]": 14, "at 15° from the normal to the ac plane": 32}, "hole_density_of_states_mass_mₑ": 11, "effective_density_of_valence_states_at_300_K_per_cm3": 8.8e+20, "valence_top_at": "near k = (0.06, 0.17, 0.11)", "distance_to_the_next_valence_band_eV": 0.05}, "structure": {"cell": {"a": 7.209, "b": 7.451, "c": 11.407, "alpha": 77.79, "beta": 78.04, "gamma": 64.4}, "sites": [["N", "2i", 0.1365, 0.2532, 0.3419], ["N", "2i", 0.3073, 0.2916, 0.1293], ["H", "2i", 0.051, 0.2333, 0.9038], ["H", "2i", 0.1467, 0.7563, 0.8889], ["H", "2i", 0.1521, 0.0592, 0.5009], ["H", "2i", 0.1888, 0.7116, 0.4004], ["H", "2i", 0.228, 0.2826, 0.7233], ["H", "2i", 0.3813, 0.3747, 0.5156], ["H", "2i", 0.4131, 0.9128, 0.37], ["H", "2i", 0.4455, 0.4371, 0.8396], ["H", "2i", 0.4302, 0.0481, 0.8284], ["H", "2i", 0.4553, 0.8558, 0.9975], ["Si", "2i", 0.3891, 0.064, 0.2587], ["C", "2i", 0.0367, 0.4339, 0.279], ["C", "2i", 0.0588, 0.2044, 0.4547], ["C", "2i", 0.0804, 0.6313, 0.0723], ["C", "2i", 0.1294, 0.6659, 0.4916], ["C", "2i", 0.1412, 0.4595, 0.1566], ["C", "2i", 0.15, 0.4277, 0.6719], ["C", "2i", 0.1906, 0.6248, 0.9568], ["C", "2i", 0.2353, 0.4801, 0.5561], ["C", "2i", 0.3564, 0.4476, 0.9288], ["C", "2i", 0.4124, 0.2837, 0.0182], ["Cl", "2i", 0.1819, 0.9507, 0.1955], ["Cl", "2i", 0.4255, 0.8009, 0.6812]], "relaxed_in": "r²SCAN+rVV10", "starting_structure": "a measured one from the Crystallography Open Database"}, "ground_state": {"method": "r²SCAN+rVV10", "program": "dft", "energy_above_hull_meV_per_atom": 249, "magnetic_order": "none"}, "notes_on_the_results": {"notes": ["HSE06 puts the valence top at zone-boundary point k = (0, 0, 0.5), so the holes' masses may differ from these."], "on_the_method": {"known_error": "We have no test on crystals of molecules or on bands as narrow as its electrons' and holes', whose masses depend strongly on the functional, and whose real carriers often hop as small polarons."}}, "run_times": {"this_property": ["r²SCAN+rVV10 single point with band energies, 6 runs (50 atoms, 18 k-points): from 7 s (bands at 1 k-point) to 73 s (bands at 263 k-points) on 16 vCPUs, summing to 3.7 min.", "BoltzTraP2, band interpolation and Boltzmann transport (50 atoms, 7 bands, 580 irreducible k-points): 6 s on 4 vCPUs (Intel Xeon).", "Together these used 60 vCPU-minutes."]}}